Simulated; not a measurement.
{"material": "amorphous Hf₅₁Al₂₆Ti₂₃ oxide", "nominal_atomic_percent": {"Al": 9.06, "Hf": 17.77, "O": 65.16, "Ti": 8.01}, "how_its_cells_were_made": "The learned potential PET-MAD-S 1.6 cooled 6 melts of about 100 atoms (starting temperature 4000 to 4400 K) at 88 to 97 K/ps, with its pressure corrected to DFT's, to 45% of their starting temperature, and then to 300 K in a few ps. VASP, in r²SCAN+rVV10 without spin, then relaxed each glass's atoms and volume at 0 K. Springs kept the hot anions from pairing. So fast a quench leaves more disorder than a real glass has, and the composition may really crystallise or unmix.", "cells": 6, "density": {"method": "The volume that VASP's r²SCAN+rVV10 gave after the learned potential's quench.", "known_error": "It was 4% from the measured density (root mean square) in 45 oxide glasses and dense films.", "g_per_cm3": 6.79}, "thermal_conductivity": {"method": "Calculated by the harmonic theory of Allen and Feldman, in r²SCAN+rVV10 without spin, by our plane-wave PAW DFT code. That relaxed each cell's atoms again at its volume, to 0.003 eV/Å, and found its force constants by perturbation theory, at 500 eV and Γ. They were interpolated to 4×4×4 wavevectors, with the long-ranged forces of the Born charges. A mode's diffusivity sums its couplings to the others by the heat flux, and we gave that sum's delta function a Gaussian's standard deviation of 1.2 to 1.3 meV, which is four spacings of the lower half of the modes. The modes have Bose–Einstein statistics, and the structure is frozen at every temperature. Anharmonicity, the long free paths of sound waves, any electrons' heat and a film's interfaces are left out.", "known_error": "It usually reads low, and it failed its check on films. For about 55 bulk oxide glasses at room temperature, it gave a median 0.8 of the measured value, and 0.65 to 1.1 for eight in ten. About a quarter of those were measured as diffusivities, which we multiplied by our own heat capacities. For 19 oxide and nitride films the median was 0.8 too, but that range was 0.5 to 1.6, and it predicted the changes between one laboratory's films no better than assuming none. In–Zn and In–Ga–Zn oxides read 0.45 to 0.75, and no oxide of Hf or Zr could be checked. Other temperatures are nearly unchecked, and the cold values can be much lower still, as Si₃N₄'s was at 100 K.", "numerical_tests": "In tests on three to fourteen oxide cells each, other k-points, a higher cutoff or HSE06 moved the value at 300 K by under 2%. Twice the atoms moved Al₂O₃'s by 2%, and SiO₂'s by −1 ± 8%. VASP's force constants, with our own sum, agreed within 3% in two cells.", "cautions": ["Some of these results are doubtful; see the notes after them."], "at_300_k_w_per_m_k": 0.872, "its_standard_error_over_the_cells": 0.01, "by_cell_at_300_k_w_per_m_k": {"1": 0.836, "2": 0.894, "3": 0.908, "4": 0.869, "5": 0.881, "6": 0.842}, "thermal_diffusivity_at_300_k_mm2_per_s": 0.346, "by_temperature_w_per_m_k": {"100 K": 0.381, "150 K": 0.555, "200 K": 0.692, "250 K": 0.795, "300 K": 0.872, "400 K": 0.97, "500 K": 1.03, "600 K": 1.06}, "notes_on_the_results": {"cautions": ["In cells 2 and 4, some interpolated modes away from Γ are imaginary, and are left out."]}}, "minimum_thermal_conductivity": {"method": "Cahill and Pohl's formula, for comparison, with the speeds of sound from Voigt's averages of VASP's r²SCAN+rVV10 elastic constants. For those a learned potential proposed how the ions follow a strain.", "known_error": "For about 75 oxides and nitrides, the value at 300 K was a median 1.0 times the measured one, and 0.7 to 1.6 for eight in ten. Such cells' Young's moduli average about a fifth under the measured ones, so the speeds are probably a tenth low.", "longitudinal_and_transverse_speeds_km_per_s": [5.28, 2.77], "at_300_k_w_per_m_k": 1.0, "at_high_temperature_w_per_m_k": 1.2}, "thermodynamics": {"method": "Our harmonic sums over the same r²SCAN+rVV10 modes of our DFT code, at constant volume.", "known_error": "They weren't checked against measurements. They leave out anharmonicity, expansion, the glass transition and the configurational entropy.", "heat_capacity_j_per_g_k": {"100 K": 0.14, "150 K": 0.218, "200 K": 0.283, "250 K": 0.333, "300 K": 0.37, "400 K": 0.42, "500 K": 0.448, "600 K": 0.466}, "vibrational_entropy_at_300_k_j_per_k_and_mole_of_atoms": 17.9, "zero_point_energy_mev_per_atom": 74.9}, "vibrations": {"method": "Our sums over the same harmonic r²SCAN+rVV10 modes and Allen–Feldman diffusivities of our DFT code, with the cells pooled. A participation ratio is 1 where all atoms share a mode's energy equally.", "known_error": "They weren't checked against measurements. In four cells of various glasses, VASP's wavenumbers agreed within about 5 cm⁻¹ (root mean square). So small a cell describes the lowest band poorly, and overstates a localised mode's participation ratio.", "columns": ["per cent of the modes", "their mean diffusivity in mm²/s", "per cent of the conductivity at 300 K", "their mean participation ratio at Γ", "per cent of the infrared intensity at Γ, by the Born charges of every cell"], "by_wavenumber_per_cm": {"0 to 100": [7.5, 0.572, 17.1, 0.18, 0.7], "100 to 200": [15.7, 0.354, 21.3, 0.29, 4.4], "200 to 300": [15.1, 0.326, 17.4, 0.4, 11.6], "300 to 400": [14.4, 0.325, 14.9, 0.4, 19.4], "400 to 500": [14.1, 0.32, 12.4, 0.37, 19.9], "500 to 600": [11.9, 0.283, 7.8, 0.32, 18.9], "600 to 700": [8.5, 0.286, 4.6, 0.29, 11.9], "700 to 800": [7.0, 0.291, 3.1, 0.25, 6.9], "800 to 900": [4.7, 0.242, 1.4, 0.15, 5.0], "900 to 1000": [1.0, 0.105, 0.1, 0.05, 1.0], "1000 to 1100": [0.1, 0.027, 0.0, 0.02, 0.2]}}, "dielectric_response": {"method": "Perturbation theory in r²SCAN+rVV10 by our DFT code, on a shifted 2×2×2 mesh, with the ions' part from the harmonic modes at Γ. One soft mode can dominate that part in a cell, so these are medians over every cell.", "known_error": "These weren't themselves checked against measurements. In 356 oxide cells both constants were a median 2% above those of a method in VASP, whose static constant erred by about 25% against measured oxides. That one was 1.6 to 1.8 times too high for five of nine films with much La or Zr, and only 0.4 to 0.6 of the four highest measured constants, those of Nb₂O₅, SrTa₂O₆, LaLuO₃ and a bismuth borate.", "electronic_dielectric_constant": 4.22, "static_dielectric_constant": 17.6, "mean_born_charges_e": {"Al": 3.05, "Hf": 4.99, "O": -2.36, "Ti": 4.66}}, "run_times": ["r²SCAN+rVV10 relaxation, perturbation theory with a field and Allen–Feldman sums in our DFT code, 6 runs (98 to 103 atoms): 576 to 762 s each on 16 vCPUs (AMD EPYC)."]}